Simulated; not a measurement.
{"formula": "LaY0.25In0.75O3", "space_group": "Pnma", "property": "random alloy", "of": {"alloy": "LaY1-xInxO3", "x": 0.75}, "method": {"name": "r²SCAN on a special quasirandom cell of 120 atoms, at 0 K and without the entropy of mixing; the gap is HSE06's without spin–orbit coupling, self-consistent on one k-point, plus what a dense mesh adds in the end members, and with degenerate band edges averaged", "program": "The DFT code, and icet 4.0 for the arrangement", "known_error": "In our tests on crystals other than halides to which it gave 4 to 6 eV, HSE06 missed 14 measured band gaps by 0.4 eV on average, nearly always too narrow, and 28 edges of absorption by as much, either way; in 15 alloys, mostly of tetrahedral semiconductors, its bowing was 0.2 eV off on average."}, "notes": ["In our tests two codes' mixing energies differed by up to 1.3 meV per atom, which here would be 0.03 eV in the interaction parameter.", "The distances are means over each shared site's 6 nearest atoms."], "structure": {"cell": {"a": 5.986, "b": 8.321, "c": 5.771}, "sites": [["La", "4c", 0.0526, 0.25, 0.4846], [{"Y": 0.25, "In": 0.75}, "4a", 0, 0, 0], ["O", "4c", 0.4515, 0.25, 0.6173], ["O", "8d", 0.1973, 0.562, 0.6951]], "relaxed_in": "r²SCAN", "starting_structure": "one between the relaxed LaYO3 and LaInO3, both begun in the structure of LaYO3, which is a calculated one from the Materials Project"}, "values": {"band_gap_eV": 4.78, "band_gap_with_spin_orbit_eV": 4.78, "gap_type": "direct", "valence_top_at": "Γ", "conduction_bottom_at": "Γ", "bowing_at_this_x_eV": 0.32, "end_members_gaps_in_this_structure_eV": {"LaYO3": 6.33, "LaInO3": 4.31}, "mixing_energy_meV_per_atom": 3.5, "interaction_parameter_eV_per_shared_site": 0.092, "formation_energy_eV_per_atom": -3.035, "density_g_per_cm3": 6.82, "volume_Å3_per_atom": 14.37, "volume_above_vegards_law_percent": 0.0, "mean_nearest_neighbour_distances_Å": {"Y–O": 2.24, "In–O": 2.18}}, "ground_state": {"method": "r²SCAN", "program": "dft", "energy_above_hull_meV_per_atom": 7}, "notes_on_the_results": {"notes": ["The bowing is of the gap at Γ, which is 6.44 eV in LaYO3 and 4.31 in LaInO3.", "Among measured and predicted phases the hull is of LaInO3 (Pnma), La2O3 (P-3m1) and Y2O3 (Ia-3), and lies 4 meV per atom below the end members in this structure, from which the mixing energy is taken.", "The structure is the supercell's average, in LaYO3's symmetry, and the atoms lie up to 0.18 Å from its sites. A learned potential took the relaxation's first steps, and DFT finished it.", "The formation energy is relative to double hcp La, tetragonal In, hcp Y (ferromagnetic in r²SCAN, unlike the real metal; the moments lower that metal by about 40 meV per Y atom) and O₂ molecules."]}, "run_times": {"this_property": ["r²SCAN single point, 2 runs (20 atoms): 12 s (36 k-points, spin-polarised) and 16 s (144 k-points) on 4 vCPUs (Intel Xeon 6975P-C).", "r²SCAN relaxation (20 atoms, 36 k-points, 6 steps): 36 s on 4 vCPUs (Intel Xeon Platinum 8259CL).", "r²SCAN single point with band energies, 3 runs (20 atoms, 36 k-points): from 12 s (bands at 15 k-points) to 22 s (bands at 36 k-points) on 4 vCPUs, summing to 54 s.", "The learned potential PET-MAD, first guess at the structure, which DFT may not use (20 atoms): 12 s on 4 vCPUs (AMD EPYC).", "r²SCAN single point, 5 runs (20 atoms): from 19 s (48 k-points) to 35 s (150 k-points) on 4 vCPUs (Intel Xeon), summing to 2.1 min.", "r²SCAN relaxation, 3 runs (20 atoms): from 15 s (24 k-points, 2 steps) to 25 s (24 k-points, 6 steps) on 4 vCPUs (Intel Xeon), summing to 63 s.", "r²SCAN relaxation (120 atoms, 2×2×2 k-mesh, 6 steps): 2.8 min on 16 vCPUs (Intel Xeon).", "r²SCAN single point with band energies, 2 runs: 12 s (20 atoms, 36 k-points, bands at 72 k-points) and 77 s (120 atoms, 1 k-point, bands at 7 k-points) on 16 vCPUs (Intel Xeon).", "r²SCAN single point with band energies, 3 runs (20 atoms): from 9 s (6 k-points, bands at 5 k-points) to 15 s (36 k-points, bands at 4 k-points) on 4 vCPUs (Intel Xeon), summing to 34 s.", "The learned potential PET-MAD, relaxations of the shaken end members, with the choice of their supercell (120 atoms): 64 s on 4 vCPUs (AMD EPYC).", "HSE06 single point with band energies, 4 runs (20 atoms, bands at 5 k-points): from 28 s (24 k-points) to 63 s (6 k-points) on 16 vCPUs (Intel Xeon), summing to 2.6 min.", "icet and the learned potential PET-MAD, search for a special quasirandom structure, and its relaxation to start DFT from (120 atoms): 76 s on 4 vCPUs (AMD EPYC).", "r²SCAN+SOC single point with band energies, 2 runs (20 atoms, 6 k-points, bands at 5 k-points): 13 to 15 s each on 16 vCPUs (Intel Xeon).", "HSE06 single point with unfolded bands (120 atoms, 1 k-point, bands at 4 k-points): 65 min on 16 vCPUs (Intel Xeon).", "Together these used 20 vCPU-hours.", "Its runs, timed or not, include those on its pure end members."]}}